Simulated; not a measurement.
{"property": "adsorption energy", "adsorbate": "EtNH2", "adsorbate_name": "ethylamine", "adsorbate_formula": "C2H7N", "surface": "bare anatase TiO₂(101)", "series": ["Adsorption of ammonia and the primary amines, RNH2, on bare anatase TiO₂(101), changing the group R", "Adsorption of ethyl compounds, EtX, on bare anatase TiO₂(101), changing the head group X", "Adsorption of EtNH2 on bare oxides, changing the oxide"], "definition": "The energy of the slab with one adsorbate, less those of the relaxed clean slab and the free adsorbate, so that a negative one means binding. It has no zero-point, thermal or spin–orbit term.", "method": "Plane-wave PAW DFT, with a dipole correction and Gaussian smearing of 0.01 eV, extrapolated to none. r²SCAN+rVV10 relaxed the slabs at a cutoff of 570 eV with the Γ point. rev-vdW-DF2, RPBE-D3, HSE06-D3 and ωB97M-V are self-consistent single points on those structures, at 510 eV (570 for ωB97M-V). D3 is the dftd3 library's, with zero damping for RPBE and Becke–Johnson damping for HSE06. The free adsorbate is in a box, at Γ, relaxed from a conformer that the learned potential OrbMol chose. The DFT code's cutoffs are the middle of a smooth edge, and its single points have its search for lower electronic states. The slab's runs have no spin, and that with the adsorbate was tested for a magnetic state.", "slab": "The slab was cut from the bulk crystal, with 4 corrugated layers, of which the lowest is held. Its back is bare and relaxed. Its cell has 96 O and 48 Ti, and one adsorbate on one side, which is 0.86 per nm².", "search": "The learned potential PET-MAD with D3 proposed poses from 80 starts and 48 further moves. DFT took a few steps in 10 trials, and went on to relax 4. The search was for the whole molecule, and didn't look for its reactions, whose products may lie much lower. Starts were put in contact, so a barrier may lie between the gas and a structure here.", "known_errors": "Against 25 measured energies of small molecules on bare MgO, TiO₂ and ZnO, r²SCAN+rVV10 passed our check. It missed them by 0.12 eV on average (20% of their mean), always binding too strongly, and changes between like cases by 0.08 eV (23%). The other methods' errors in the energies were 9% in rev-vdW-DF2, 17% in RPBE-D3, 24% in HSE06-D3 and 19% in ωB97M-V. In 76 adsorptions of molecules on silicon and, less often, its oxide and nitride, mostly weak ones, the mean differences from our values corrected to CCSD(T) were 8% (0.05 eV) for r²SCAN+rVV10, 10% for rev-vdW-DF2, 12% for ωB97M-V, 15% for RPBE-D3 and 17% for HSE06-D3. In 70 random cases, two searches that were at least as thorough as this one differed by over 0.05 eV in five (by up to 1.2 eV, or about 50%), and in a sixth only one of them found a minimum with the molecule whole. So a lower structure is missed in a few per cent or more. In 25 cases, 1.3 to 2 times the area moved the energy by 0.02 eV on average (1%), and 0.19 at most. In 27 cases on nine crystalline faces, a slab half as thick again moved it by 0.01 eV on average (1%) and 0.08 at most, but on rutile TiO₂(110) the thickness moved it by up to 0.3 eV (12%).", "adsorption_energy_eV": {"r²SCAN+rVV10": -1.52, "rev-vdW-DF2": -1.36, "RPBE-D3": -1.39, "HSE06-D3": -1.54, "ωB97M-V": -1.53}, "agreement": "The 5 functionals agree on the sign. They span 0.18 eV, or 12% of r²SCAN+rVV10's value.", "log10_of_the_desorption_rate_per_s": {"about": "Only an estimate, which takes the binding energy for the barrier. Its prefactor of 1e16 per second is assumed, and could be off by two or three powers of ten. Each 0.1 eV of error in the energy is about another, and r²SCAN+rVV10 mostly binds too strongly, so the true rate is probably higher, and may lie outside the range. A reaction may come first.", "150 °C": {"r²SCAN+rVV10": -2, "range_over_the_functionals": [-2, 0]}, "300 °C": {"r²SCAN+rVV10": 3, "range_over_the_functionals": [2, 4]}}, "in_r²SCAN+rVV10": {"geometry": {"about": "A bond here is a distance within 0.4 Å of the sum of two covalent radii, or 0.3 Å with H.", "binding": "Its N is bonded to 1 Ti of the surface.", "bonds_to_the_surface": {"adsorbate N (which had bonds to 1 C and 2 H) to surface Ti (which had bonds to 5 O)": {"ang": [2.27], "bond_index_ICOBI": [0.34]}}, "height_of_its_lowest_N_over_the_outermost_O_ang": 1.31, "its_most_changed_bonds_free_and_adsorbed_ang": {"C–N": [[1.464, 1.481]], "C–H": [[1.101, 1.091], [1.09, 1.094], [1.093, 1.09], [1.093, 1.095]]}, "angles_free_and_adsorbed_deg": {"at its bonded N": [[106.4, 109.8, 110.5], [105.0, 109.7, 110.1]]}, "largest_move_in_the_slab_but_for_H_ang": {"Ti": 0.17}, "shortest_distance_to_its_periodic_images_ang": 7.65}, "parts_of_the_energy_eV": {"straining_the_slab": 0.25, "straining_the_adsorbate": 0.03, "joining_the_two_in_those_shapes": -1.8}, "rVV10's_term_within_the_whole_eV": -0.27, "bader_charges_e": {"net_on_the_adsorbate's_atoms": 0.12, "at_its_closest_bonds_before_and_after": {"adsorbate N (which had bonds to 1 C and 2 H)": [-1.04, -1.11], "surface Ti (which had bonds to 5 O)": [2.29, 2.33]}}, "dipole_of_the_free_adsorbate_debye": 1.26, "shift_of_the_vacuum_level_on_adsorption_eV": -0.8, "structure": {"about": "In Å, from the slab's nearest atom, with z along the outward normal.", "cell_ang": [[11.325, 0.0, 0.0], [0.0, 10.247, 0.0], [0.0, 0.0, 34.0]], "adsorbate": ["C 1.68 0.28 3.28", "C 0.25 -0.21 3.23", "N 0.01 -1.03 2.02", "H 1.91 0.93 2.43", "H 1.86 0.83 4.20", "H 2.38 -0.57 3.25", "H 0.02 -0.80 4.13", "H -0.44 0.64 3.20", "H 0.69 -1.78 1.97", "H -0.90 -1.49 2.09"], "nearest_atoms_of_the_slab": ["Ti 0.00 0.00 0.00", "O 1.85 -3.45 0.69", "O -1.92 -0.47 0.04", "O -1.87 -3.45 0.69", "O 3.77 1.63 0.71", "O -0.01 1.66 0.77", "O 1.91 -0.46 0.02", "O 0.00 -1.90 -0.75", "Ti 1.89 -2.29 -0.77", "Ti -1.89 -2.29 -0.76", "Ti 3.79 0.04 -0.18", "O 1.88 3.21 -0.68"]}}, "orbital_levels_from_the_vacuum_eV": {"about": "A thin slab's edges differ from a thick crystal's, and may be those of either face. An empty level within 1.2 eV of the vacuum is left out.", "r²SCAN+rVV10": {"clean_slab_over_the_whole_zone": {"highest_filled": -7.73, "lowest_empty": -4.96}, "free_adsorbate": {"highest_filled": -5.68}, "clean_slab_on_the_mesh": {"highest_filled": -7.85, "lowest_empty": -4.96}, "with_the_adsorbate_on_the_mesh": {"highest_filled": -7.05, "lowest_empty": -4.17, "shares_of_those_on_the_adsorbate": [0.01, 0.0]}}, "HSE06": {"clean_slab_over_the_whole_zone": {"highest_filled": -8.46, "lowest_empty": -4.55}, "free_adsorbate": {"highest_filled": -6.49}, "clean_slab_on_the_mesh": {"highest_filled": -8.58, "lowest_empty": -4.55}, "with_the_adsorbate_on_the_mesh": {"highest_filled": -7.78, "lowest_empty": -3.76, "shares_of_those_on_the_adsorbate": [0.01, 0.0]}}}, "runs_below": "They are those on the slab with its adsorbate, and any that ran out of memory. The references' had like inputs, and are left out with their warnings. The first steps were stopped after six on purpose, which the DFT code can call a failure.", "run_times": ["search for poses with the learned potential PET-MAD-S 1.6.0 and D3 (154 atoms): 1,651 s on 16 vCPUs (AMD EPYC).", "r²SCAN+rVV10 first steps from several poses in the DFT code, 3 runs (154 atoms): 222 to 459 s each on 8 vCPUs (AMD EPYC).", "r²SCAN+rVV10 relaxation, 4 runs (154 atoms): 83 to 167 s each on 8 vCPUs (AMD EPYC).", "r²SCAN+rVV10 single point, 2 runs (154 atoms): 481 to 823 s each on 8 vCPUs (AMD EPYC, Intel Xeon).", "rev-vdW-DF2 and RPBE single points (154 atoms): 143 s on 8 vCPUs (Intel Xeon).", "HSE06 single point (154 atoms): 683 s on 8 vCPUs (AMD EPYC).", "run in the DFT code that needed more memory: 814 s on 8 vCPUs (AMD EPYC).", "ωB97M-V single point (154 atoms): 1,516 s on 16 vCPUs (AMD EPYC)."]}